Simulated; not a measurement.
{"formula": "CaMnP2O7", "space_group": "P-1", "property": "relaxed structure and formation energy", "method": {"name": "r²SCAN+U (U = 1.7 eV on Mn)", "program": "dft", "known_error": "On oxides and halides with a U in our tests, it missed measured formation enthalpies by 0.03 eV per atom and volumes by 1% on average. Its competing phases and elements may have used any of our builds. Put on one zero, their energies agreed within 0.13 meV per atom in nine of ten, but about one magnetic run in fifty ended in another state."}, "notes": ["DFT took every step of the relaxation. No distortion of lower symmetry was looked for, except any that an order of spins or orbitals brings, so the crystal may be unstable against one.", "The hull is built from a list of measured and predicted phases of these elements, in the same method. Most of those were relaxed by a learned potential and then loosely by DFT, which in a few left the potential's cell as it was.", "The energies of the metals with a U, and of O₂, F₂ and Cl₂, each have a shift that is fitted to measured formation enthalpies.", "A label such as P1 counts that element's sites, in the structure's order.", "The formation energy is relative to fcc Ca, Mn's fitted energy, black P (measured enthalpies usually start from red P or else from white P, which lies higher) and O₂'s fitted energy.", "Our list of phases has no other structure of this formula, so none was compared.", "Its gap is called direct or indirect in the zone of the magnetic cell, which is twice as large as the crystal's primitive cell and folds its bands.", "In our tests on oxides of divalent Mn or Ni, the gap in r²SCAN with a U was mostly too narrow, by up to 1.8 eV.", "r²SCAN+U can choose the wrong magnetic order, or give one to a crystal that really has none."], "caution": "Some of these results are doubtful; see the notes after them.", "values": {"formation_energy_eV_per_atom": -2.784, "energy_above_hull_meV_per_atom": 0, "band_gap_eV": 4.76, "gap_is_direct": true, "least_direct_gap_eV": 4.76, "density_g_per_cm3": 3.43, "volume_Å3_per_atom": 11.83, "magnetic_order": "antiferromagnetic", "kind_of_order_is_decided_in_this_method": true, "net_moment_μB_per_formula_unit": 0.0, "dimensions_of_bonding": 3, "is_polar": false, "nearest_neighbours_Å": {"P–O": 1.5, "Mn–O": 2.17, "Ca–O": 2.32}, "neighbours": {"Ca": "8 O (7 at 2.32 to 2.71 and 1 at 3.16 Å) [2 more O at 3.50 to 3.56 Å]", "Mn": "6 O at 2.17 to 2.26 Å [MnO₆ octahedron, angles 76 to 103°]", "P1 and P2": "4 O at 1.50 to 1.62 Å", "O1": "1 P at 1.54 Å, 2 Mn at 2.24 and 2.26 Å and 1 Ca at 2.71 Å", "O2": "1 P at 1.50 Å and 2 Ca at 2.32 and 2.37 Å", "O3, O4 and O6": "1 P at 1.51 to 1.53 Å, 1 Mn at 2.17 to 2.24 Å and 1 Ca at 2.36 to 2.54 Å", "O5": "1 P at 1.53 Å, 1 Mn at 2.20 Å and 2 Ca at 2.41 and 3.16 Å", "O7": "2 P at 1.59 and 1.62 Å (133° apart)"}, "shortest_distances_of_other_pairs_Å": {"Ca–P": 3.15, "Mn–Mn": 3.45, "Ca–Ca": 3.65, "Ca–Mn": 3.68}, "lowest_mixture_of_other_formulas": [{"formula": "Ca2P2O7", "space_group": "P4_1", "share_of_atoms": 0.5, "formation_energy_eV_per_atom": -3.098}, {"formula": "Mn2P2O7", "space_group": "C2/m", "share_of_atoms": 0.5, "formation_energy_eV_per_atom": -2.459}], "energy_above_that_mixture_meV_per_atom": -6}, "measured": ["Measured at an unlisted temperature: a = 6.604 Å, b = 6.610 Å, c = 6.562 Å, α = 83.49°, β = 87.29° and γ = 65.90° (European Journal of Solid State and Inorganic Chemistry 34, 161, 1997; COD 4030862). The relaxed volume is 0.2% larger. In the measured cell, the relaxed fractional coordinates put every atom within 0.08 Å of its measured place.", "Measured: volume 11.81 Å³/atom (diffraction)."], "structure": {"cell": {"a": 6.633, "b": 6.605, "c": 6.549, "alpha": 83.14, "beta": 87.26, "gamma": 66.01}, "sites": [["Ca", "2i", 0.1869, 0.264, 0.371], ["Mn", "2i", 0.2329, 0.8952, 0.8499], ["P", "2i", 0.26, 0.7645, 0.3545], ["P", "2i", 0.3181, 0.3642, 0.8678], ["O", "2i", 0.1388, 0.945, 0.1788], ["O", "2i", 0.1427, 0.6184, 0.4337], ["O", "2i", 0.1439, 0.6007, 0.8678], ["O", "2i", 0.2583, 0.2099, 0.7543], ["O", "2i", 0.3109, 0.8816, 0.5201], ["O", "2i", 0.4141, 0.2575, 0.081], ["O", "2i", 0.4836, 0.5983, 0.263]], "relaxed_in": "r²SCAN+U (U = 1.7 eV on Mn)", "before_relaxation": {"source": "a calculated one from the Materials Project", "space_group": "P-1", "cell": {"a": 6.256, "b": 6.717, "c": 7.289, "alpha": 83.01, "beta": 88.37, "gamma": 68.29}, "sites": [["Ca", "2i", 0.1914, 0.2962, 0.3584], ["Mn", "2i", 0.2458, 0.8689, 0.8069], ["P", "2i", 0.2679, 0.7798, 0.3795], ["P", "2i", 0.3275, 0.3425, 0.8796], ["O", "2i", 0.1113, 0.9972, 0.2755], ["O", "2i", 0.1403, 0.6319, 0.4489], ["O", "2i", 0.1575, 0.578, 0.8518], ["O", "2i", 0.2477, 0.1856, 0.7955], ["O", "2i", 0.4018, 0.8248, 0.534], ["O", "2i", 0.4119, 0.2702, 0.0821], ["O", "2i", 0.4437, 0.6495, 0.2323]]}}, "notes_on_the_results": {"notes": ["The crystal's relaxation moved far from the starting structure.", "Through its 8 O, Ca shares edges with 2 Ca, 3 Mn and 1 P, and corners with 1 Mn and 6 P. Through its 6 O, Mn shares edges with 3 Ca and 1 Mn, and corners with 1 Ca and 6 P. Through its 4 O, P1 shares an edge with 1 Ca, and corners with 3 Ca, 3 Mn and 1 P (P–O–P 133°). Through its 4 O, P2 shares corners with 3 Ca, 3 Mn and 1 P (P–O–P 133°).", "Started from a learned potential's guess instead, DFT relaxes the crystal into another form, which isn't clearly lower.", "Occupations of the d shells' natural orbitals, out of 1 for each spin, with U = 1.7 eV on Mn: Mn, majority 1.00 × 3, 0.99 × 2 and minority 0.08, 0.07, 0.02 × 3."]}, "run_times": {"relaxation_and_ground_state": ["The learned potential PET-OMat, first guess at the structure, which DFT may not use (22 atoms): 23 s on 4 vCPUs (AMD EPYC).", "r²SCAN+U single point, 52 runs (spin-polarised): from 6 s (22 atoms, 32 k-points, light settings) to 36 s (44 atoms, 75 k-points) on 16 vCPUs (AMD EPYC), summing to 11 min.", "r²SCAN+U single point, 4 runs (22 atoms, 24 k-points, spin-polarised, light settings): 13 to 23 s each on 4 vCPUs (AMD EPYC), summing to 66 s.", "r²SCAN+U relaxation, 4 runs (22 atoms, spin-polarised): from 10 s (3×3×3 k-mesh, 2 steps) to 30 s (48 k-points, 8 steps) on 16 vCPUs (AMD EPYC), summing to 74 s.", "r²SCAN+U single point with band energies, 2 runs (44 atoms, 75 k-points, spin-polarised): 58 s (bands at 30 k-points) and 1.7 min (bands at 85 k-points) on 16 vCPUs (AMD EPYC).", "Together these used 4.1 vCPU-hours."]}}